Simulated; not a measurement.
{"formula": "Sc3Ni2In", "space_group": "P4/mmm", "property": "Bader charges", "method": {"name": "r²SCAN, with Bader's analysis of the density", "program": "our DFT code", "known_error": "In our tests on over 100 crystals, our DFT code's and VASP's mean charges of an element differed by 0.01 e in the median, and by about 0.3 e at most, in perchlorates, where our DFT code's match a calculation with all the electrons."}, "notes": ["Sites are numbered by element in the order of the structure's list, and are given only where an element's atoms differ by 0.05 e or more.", "A Bader charge is not an oxidation state: in a salt it's usually smaller, and in an alloy it also counts how the atoms share the space.", "Our own script averages the atoms' charges, and gives any maximum of the density on a bond between two like atoms of a non-metal or metalloid to those atoms.", "Electrons between the atoms, as in an electride, count as an atom's unless the density has a maximum there."], "values": {"mean_charges_e": {"Sc": 1.45, "Ni": -1.61, "In": -1.12}, "charges_of_unlike_sites_e": {"Sc1": 1.49, "Sc2": 1.43}, "mean_basin_volumes_Å3": {"Sc": 11.6, "Ni": 21.5, "In": 29.2}}, "structure": {"cell": {"a": 3.189, "c": 10.525}, "sites": [["Sc", "1a", 0, 0, 0], ["Sc", "2g", 0, 0, 0.2935], ["Ni", "2h", 0.5, 0.5, 0.1507], ["In", "1d", 0.5, 0.5, 0.5]], "relaxed_in": "r²SCAN", "starting_structure": "a calculated one from the Alexandria database"}, "ground_state": {"method": "r²SCAN", "program": "our DFT code", "energy_above_hull_meV_per_atom": 22, "magnetic_order": "none"}, "run_times": {"this_property": ["Our DFT code, r²SCAN single point with Bader charges (6 atoms, 864 k-points): 18 s on 4 vCPUs (AMD EPYC)."]}}